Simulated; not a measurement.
{"material": "amorphous Sn₇₄In₁₉Si₇ oxide", "family": "amorphous oxide semiconductors", "design": {"base": "Sn", "second": "In", "second_percent": 19, "third": "Si", "third_percent": 7, "fourth": null, "fourth_percent": 0}, "nominal_atomic_percent": {"In": 6.54, "O": 65.58, "Si": 2.41, "Sn": 25.47}, "method": "One cell of this glass, which learned potentials quenched from the melt and DFT then relaxed. One cell's values scatter about the glass's. Springs kept the hot anions from pairing. So fast a quench leaves more disorder than a real glass has, and the composition may really crystallise or unmix. VASP then calculated the cells in r²SCAN+rVV10 at one k-point, without spin. A cell counts as relaxed if no force is over 0.15 eV/Å. A learned potential proposes how the ions follow a strain or a field, and directions in which it slides are pinned. That can leave one cell's modulus a fifth too high. The moduli are Voigt's averages, an upper bound. Neighbours are counted within 1.32 times the cation's usual distance to its three nearest anions, and their means are over the cations. The mean bond length averages each kind of bond's median. The formation energy is from the elements' crystals and molecules, whose runs had their own cutoff and k-meshes, with no correction. The electrons' responses are plain r²SCAN's. The spectrum is of independent electrons on a finer mesh, with the empty bands raised by HSE06's shift. Tauc's line is fitted where α is 30,000 to 200,000 per cm, and no gap is given where it ends well below the cells' lowest transitions. The index is at 633 nm, from ε∞ in a finite field, with that spectrum's dispersion.", "check_against_measurements": {"summary": "Against measurements on dense films and bulk glasses of oxides and oxynitrides, this method's mean error, and its root-mean-square error in a change, were: density 1% low and 5% (45 cases); Young's modulus 18% low and 21% (29 cases); index 1% high and 3% (34 cases); dielectric constant κ 3% low and 37% (76 cases); Tauc gap 13% low and 23% (31 cases, and 1 with no value). Over amorphous materials of all sorts, they were 1% high and 2% for 50 bond lengths, and 1% high and 13% for 53 coordination numbers. No formation energy or thermal conductivity was compared.", "properties": {"density": {"bar": "met", "least_change_taken_as_resolved": "12%"}, "Young's modulus": {"bar": "missed, with an error in a change of 21% (23% among films), against a bar of 11% and 64% for predicting no change", "least_change_taken_as_resolved": "26%"}, "refractive index": {"bar": "missed, with an error in a change of 4.1% among films, against a bar of 3.5% and 19% for predicting no change", "least_change_taken_as_resolved": "7%"}, "dielectric constant κ": {"bar": "missed, with an error in a change of 37% (45% among films), against a bar of 15% and 90% for predicting no change", "least_change_taken_as_resolved": "57%"}, "mean bond length": {"bar": "missed, with an error in a change of 2.7% among films, against a bar of 2% and 22% for predicting no change", "least_change_taken_as_resolved": "4%"}, "mean coordination number": {"bar": "missed, with an error in a change of 13% (15% among films), against a bar of 10% and 69% for predicting no change", "least_change_taken_as_resolved": "17%"}}}, "atoms_in_the_cell": {"In": 6, "O": 65, "Si": 2, "Sn": 26}, "density_g_per_cm3": 6.169, "youngs_modulus_gpa": 108.683, "mean_coordination": 5.676, "mean_bond_length_angstrom": 2.054, "formation_energy_ev_per_atom": -1.797, "bulk_modulus_gpa": 117.716, "shear_modulus_gpa": 40.369, "failures": [], "structure_from_the_learned_potential": {"cubic_cell_side_angstrom": 10.969, "positions_angstrom": {"In": [[10.414, 7.601, 3.1], [1.616, 7.68, 0.8], [4.788, 1.558, 0.622], [5.254, 0.193, 4.101], [6.867, 4.185, 0.795], [6.633, 5.569, 7.204]], "O": [[1.496, 7.73, 2.973], [3.995, 8.368, 2.885], [5.18, 0.085, 2.08], [6.864, 1.357, 7.325], [8.847, 9.013, 2.546], [8.673, 3.484, 7.532], [6.089, 9.303, 4.248], [0.103, 1.747, 3.17], [2.466, 5.673, 0.191], [0.538, 3.327, 10.818], [6.128, 3.901, 8.333], [3.009, 3.173, 7.041], [9.27, 3.389, 4.71], [10.443, 7.345, 7.591], [2.862, 9.597, 8.118], [2.507, 7.085, 7.629], [0.396, 4.483, 7.02], [5.269, 7.431, 8.907], [8.646, 3.66, 10.566], [5.544, 9.954, 7.492], [4.503, 0.882, 5.967], [5.325, 6.838, 6.269], [5.306, 3.187, 1.842], [8.187, 8.857, 9.793], [8.129, 6.045, 0.663], [6.644, 1.78, 4.365], [10.493, 9.924, 7.684], [9.597, 1.063, 6.55], [7.352, 4.46, 2.86], [1.114, 0.835, 6.379], [2.86, 0.212, 3.993], [2.319, 9.972, 1.217], [3.486, 8.078, 10.913], [10.874, 0.368, 0.985], [7.8, 9.101, 6.519], [8.829, 10.945, 4.42], [3.595, 5.069, 8.529], [10.009, 3.874, 1.794], [7.205, 6.984, 4.102], [5.732, 5.68, 10.773], [10.754, 6.869, 1.158], [3.822, 8.573, 5.391], [9.886, 8.458, 4.965], [6.405, 2.335, 10.48], [9.438, 1.455, 9.458], [10.203, 5.644, 3.858], [2.717, 1.919, 1.516], [1.599, 3.422, 4.788], [8.441, 1.352, 1.505], [8.558, 5.949, 6.285], [4.514, 5.367, 3.608], [6.759, 4.155, 5.473], [1.054, 8.78, 9.892], [10.639, 5.608, 9.521], [7.944, 6.47, 8.648], [4.537, 1.251, 8.521], [0.434, 10.203, 3.513], [6.24, 8.328, 0.949], [1.998, 4.504, 2.654], [2.637, 5.677, 5.158], [1.234, 9.145, 5.839], [4.308, 10.679, 10.602], [3.884, 3.102, 4.349], [3.734, 3.145, 10.499], [1.411, 0.89, 9.409]], "Si": [[2.965, 4.524, 4.04], [5.377, 0.547, 7.351]], "Sn": [[2.344, 9.063, 4.152], [1.518, 0.567, 2.297], [4.354, 8.361, 7.351], [2.253, 3.734, 0.738], [9.938, 2.166, 0.435], [5.778, 3.577, 3.735], [7.675, 2.574, 9.012], [8.31, 5.244, 4.431], [4.605, 9.333, 1.186], [9.443, 10.935, 2.465], [2.652, 1.811, 5.55], [9.774, 5.336, 7.788], [5.141, 7.332, 4.268], [8.081, 2.211, 5.807], [10.879, 0.944, 8.139], [2.21, 5.148, 7.005], [7.984, 8.893, 4.535], [4.017, 6.32, 10.058], [7.079, 7.313, 10.463], [2.442, 10.267, 10.022], [10.593, 10.409, 5.489], [9.929, 5.272, 0.308], [4.294, 3.183, 8.624], [1.102, 8.509, 7.827], [10.955, 3.706, 3.585], [8.792, 8.416, 8.001]]}}, "structure_relaxed_by_dft": {"cubic_cell_side_angstrom": 10.945, "positions_angstrom": {"In": [[10.387, 7.588, 3.086], [1.615, 7.662, 0.796], [4.777, 1.552, 0.63], [5.23, 0.178, 4.11], [6.846, 4.172, 0.788], [6.611, 5.568, 7.194]], "O": [[1.494, 7.696, 2.966], [3.98, 8.343, 2.871], [5.174, 0.084, 2.09], [6.847, 1.354, 7.325], [8.817, 8.99, 2.524], [8.668, 3.476, 7.522], [6.071, 9.27, 4.243], [0.101, 1.739, 3.173], [2.446, 5.663, 0.175], [0.567, 3.262, 10.749], [6.127, 3.888, 8.315], [2.991, 3.155, 7.04], [9.25, 3.383, 4.697], [10.413, 7.338, 7.595], [2.857, 9.588, 8.099], [2.499, 7.07, 7.626], [0.389, 4.485, 6.988], [5.269, 7.417, 8.882], [8.632, 3.657, 10.536], [5.539, 9.92, 7.485], [4.491, 0.878, 5.969], [5.313, 6.826, 6.244], [5.275, 3.188, 1.839], [8.149, 8.867, 9.78], [8.105, 6.042, 0.667], [6.634, 1.761, 4.359], [10.46, 9.915, 7.679], [9.557, 1.061, 6.524], [7.35, 4.435, 2.844], [1.106, 0.838, 6.354], [2.85, 0.212, 3.991], [2.315, 9.949, 1.22], [3.483, 8.068, 10.877], [10.85, 0.351, 0.98], [7.77, 9.082, 6.502], [8.805, 10.916, 4.399], [3.614, 5.063, 8.499], [10.041, 3.868, 1.769], [7.188, 6.961, 4.077], [5.707, 5.668, 10.765], [10.716, 6.878, 1.138], [3.808, 8.565, 5.377], [9.863, 8.429, 4.962], [6.39, 2.32, 10.463], [9.409, 1.432, 9.437], [10.187, 5.633, 3.837], [2.712, 1.918, 1.528], [1.6, 3.417, 4.775], [8.426, 1.37, 1.497], [8.535, 5.938, 6.267], [4.516, 5.358, 3.598], [6.741, 4.132, 5.467], [1.048, 8.767, 9.878], [10.648, 5.559, 9.499], [7.935, 6.452, 8.643], [4.513, 1.239, 8.521], [0.436, 10.168, 3.506], [6.228, 8.309, 0.959], [2.01, 4.501, 2.643], [2.654, 5.669, 5.16], [1.223, 9.12, 5.834], [4.308, 10.658, 10.58], [3.884, 3.098, 4.35], [3.725, 3.141, 10.478], [1.404, 0.888, 9.373]], "Si": [[2.97, 4.522, 4.029], [5.364, 0.538, 7.354]], "Sn": [[2.326, 9.041, 4.143], [1.514, 0.565, 2.297], [4.336, 8.342, 7.331], [2.241, 3.726, 0.732], [9.932, 2.159, 0.42], [5.774, 3.556, 3.724], [7.663, 2.561, 8.997], [8.294, 5.235, 4.415], [4.596, 9.317, 1.186], [9.412, 10.91, 2.446], [2.652, 1.807, 5.538], [9.747, 5.338, 7.774], [5.124, 7.312, 4.248], [8.049, 2.226, 5.802], [10.852, 0.963, 8.103], [2.208, 5.134, 6.999], [7.965, 8.867, 4.519], [4.005, 6.311, 10.03], [7.057, 7.304, 10.439], [2.44, 10.256, 10.0], [10.563, 10.381, 5.472], [9.896, 5.276, 0.301], [4.294, 3.173, 8.608], [1.097, 8.497, 7.818], [10.934, 3.7, 3.583], [8.769, 8.43, 7.994]]}}, "run_times": ["melt and quench on the learned potential PET-MAD-S 1.6 (with VASP's single points, to correct its pressure), 6 runs (96 to 104 atoms): 2,313 to 5,936 s each on 16 vCPUs (AMD EPYC, Intel Xeon).", "r²SCAN+rVV10 relaxation in VASP, 6 runs (96 to 104 atoms): 412 to 3,654 s each on 16 vCPUs (AMD EPYC, Intel Xeon).", "r²SCAN response to a field in VASP, 4 runs (96 to 104 atoms): 1,848 to 3,611 s each on 16 vCPUs (AMD EPYC).", "r²SCAN+rVV10 force constants in VASP, 4 runs (96 to 104 atoms): 877 to 1,594 s each on 16 vCPUs (AMD EPYC, Intel Xeon).", "r²SCAN+rVV10 elastic constants in VASP, 6 runs (96 to 104 atoms): 1,150 to 2,554 s each on 16 vCPUs (AMD EPYC, Intel Xeon).", "HSE06 levels in VASP, 4 runs (96 to 104 atoms): 209 to 372 s each on 16 vCPUs (AMD EPYC, Intel Xeon).", "r²SCAN optical spectrum in VASP, 4 runs (96 to 104 atoms): 1,000 to 1,691 s each on 16 vCPUs (AMD EPYC, Intel Xeon)."]}